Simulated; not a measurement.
{"material": "amorphous In₁₇Ge₁₅Se₆₈", "nominal_atomic_percent": {"Ge": 15.0, "In": 17.0, "Se": 68.0}, "how_its_cells_were_made": "A learned potential (a NEP) cooled 6 melts of about 100 atoms (starting temperature 1200 K) at 0.7 K/ps, under 0.3 GPa, and another, PET-MAD, annealed them. VASP, in r²SCAN+rVV10 without spin, then relaxed each glass's atoms and volume at 0 K. The melts were cooled under a load, which was chosen to bring six trial glasses near their measured densities. So fast a quench leaves more disorder than a real glass has, and the composition may really crystallise or unmix.", "cell": "Number 5 of 6. One cell's values scatter about the glass's.", "atoms_in_the_cell": {"Ge": 15, "In": 16, "Se": 66}, "structure": {"method": "A learned potential's quench, last relaxed in r²SCAN+rVV10 by our DFT code.", "cubic_cell_side_angstrom": 14.166, "positions_angstrom": {"Ge": [[7.58, 12.06, 12.95], [11.51, 11.53, 7.55], [4.11, 0.32, 8.5], [13.3, 2.31, 3.8], [3.05, 7.76, 11.07], [2.67, 11.39, 2.22], [9.55, 9.13, 12.94], [1.22, 2.19, 9.59], [3.58, 0.78, 1.56], [8.35, 2.46, 10.65], [1.53, 5.62, 4.2], [6.83, 1.37, 7.37], [11.72, 6.17, 12.86], [4.26, 6.63, 13.8], [4.2, 10.56, 13.54]], "In": [[10.68, 12.95, 12.04], [11.69, 13.29, 4.48], [5.85, 7.95, 8.26], [7.79, 6.52, 5.43], [12.26, 1.17, 7.41], [11.71, 8.79, 10.06], [12.54, 0.81, 0.98], [12.3, 2.25, 11.65], [10.49, 11.54, 1.51], [2.23, 7.41, 7.08], [9.78, 10.01, 4.76], [13.37, 4.51, 7.06], [9.86, 7.48, 2.5], [4.06, 10.77, 7.54], [5.34, 0.33, 4.48], [5.72, 2.9, 13.65]], "Se": [[6.13, 5.39, 13.1], [1.52, 9.76, 8.12], [10.05, 5.49, 4.2], [12.3, 11.38, 9.8], [10.32, 1.14, 10.37], [8.08, 6.77, 7.93], [3.81, 6.42, 9.31], [11.59, 9.29, 2.98], [1.03, 7.81, 4.65], [0.37, 2.28, 1.82], [6.56, 2.29, 1.88], [4.51, 8.48, 6.06], [12.29, 7.84, 7.72], [1.44, 3.02, 7.1], [2.56, 12.87, 7.96], [2.16, 6.32, 12.77], [14.15, 6.48, 8.47], [12.83, 12.64, 2.11], [5.04, 8.53, 12.37], [6.85, 5.16, 2.42], [3.22, 2.31, 13.96], [2.65, 4.94, 2.19], [4.58, 1.98, 6.85], [2.14, 13.22, 0.81], [5.22, 12.45, 12.53], [8.85, 3.93, 2.77], [7.71, 3.23, 8.5], [11.07, 1.65, 3.36], [2.84, 4.78, 6.15], [1.77, 10.37, 13.32], [7.73, 9.98, 0.04], [6.72, 1.31, 11.86], [10.99, 4.99, 10.88], [8.58, 11.96, 10.87], [5.87, 14.12, 1.68], [4.92, 11.9, 4.96], [2.59, 11.83, 4.55], [13.04, 11.37, 5.8], [11.18, 3.0, 13.99], [13.02, 14.03, 12.69], [12.78, 4.7, 0.25], [1.55, 9.54, 10.47], [9.22, 12.31, 3.69], [10.37, 13.59, 7.07], [4.04, 6.89, 2.0], [5.64, 10.17, 9.49], [9.84, 9.86, 7.32], [4.83, 10.48, 1.66], [9.05, 13.52, 0.04], [7.74, 0.98, 5.26], [8.73, 4.68, 11.45], [13.19, 7.74, 12.0], [3.19, 1.52, 3.73], [7.77, 8.57, 3.75], [13.96, 0.69, 5.37], [5.92, 4.95, 4.59], [11.43, 10.48, 13.42], [9.22, 8.39, 10.77], [6.32, 13.63, 8.71], [13.45, 4.71, 4.38], [1.27, 9.66, 1.34], [3.33, 1.6, 10.4], [9.63, 6.93, 14.05], [0.24, 3.68, 11.09], [13.98, 0.36, 9.19], [11.15, 3.45, 7.46]]}}, "density": {"method": "The volume that VASP's r²SCAN+rVV10 gave after the learned potential's quench.", "known_error": "It was about 4% under the measured density in 32 chalcogenide glasses and films.", "g_per_cm3": 4.75}, "thermal_conductivity": {"method": "Calculated by the harmonic theory of Allen and Feldman, in r²SCAN+rVV10 without spin, by our plane-wave PAW DFT code. That relaxed the cell's atoms again at its volume, to 0.003 eV/Å, and found its force constants by perturbation theory, at 300 eV and Γ. They were interpolated to 4×4×4 wavevectors, with the long-ranged forces of the Born charges. A mode's diffusivity sums its couplings to the others by the heat flux, and we gave that sum's delta function a Gaussian's standard deviation of 0.42 meV, which is four spacings of the lower half of the modes. The modes have Bose–Einstein statistics, and the structure is frozen at every temperature. Anharmonicity, the long free paths of sound waves, any electrons' heat and a film's interfaces are left out.", "known_error": "It usually reads low, and it failed its check on changes. For about 35 chalcogenide glasses and films at room temperature, it gave a median of about 0.75 of the measured value, and 0.6 to 1.15 for eight in ten. Most bulk selenides read about 0.7, as did Ge₂Sb₂Te₅, the best-measured film, while one laboratory's films and two Te-rich glasses mostly read high. It followed the changes among bulk Ge–Ga–Se glasses, but among like tellurides it did worse than assuming none. Other temperatures are unchecked, and many such glasses soften or crystallise below 600 K.", "at_300_k_w_per_m_k": 0.16, "along_x_y_and_z_at_300_k_w_per_m_k": [0.115, 0.185, 0.181], "by_temperature_w_per_m_k": {"100 K": 0.144, "150 K": 0.153, "200 K": 0.157, "250 K": 0.159, "300 K": 0.16, "400 K": 0.161, "500 K": 0.162, "600 K": 0.162}}, "dielectric_response": {"method": "Perturbation theory in r²SCAN+rVV10 by our DFT code, on one shifted k-point, with the ions' part from the harmonic modes at Γ. One soft mode can dominate that part in a cell.", "known_error": "These weren't checked against measurements, and defect levels in a quenched cell's gap can inflate them. In 99 chalcogenide cells the electronic constant was a median 6% above that of a method in VASP, and the static one 9%.", "electronic_dielectric_constant": 7.1, "static_dielectric_constant": 11.9, "mean_born_charges_e": {"Ge": 2.48, "In": 2.84, "Se": -1.25}}, "run_times": ["r²SCAN+rVV10 relaxation, perturbation theory with a field and Allen–Feldman sums in our DFT code (97 atoms): 1,005 s on 16 vCPUs (AMD EPYC)."]}